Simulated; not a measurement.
{"formula": "RaPb4S5", "space_group": "Immm", "property": "relaxed structure and formation energy", "method": {"name": "r²SCAN+rVV10", "program": "dft", "known_error": "On compounds with a large volume per atom in our tests, it missed measured formation enthalpies by 0.06 eV per atom and volumes by 1.7% on average."}, "notes": ["A learned potential took the relaxation's first steps, and DFT finished it. No distortion of lower symmetry was looked for, except any that an order of spins or orbitals brings, so the crystal may be unstable against one.", "The values with spin–orbit coupling rest on a further run, with no atom moved. All the others leave it out. In our tests on four compounds of Pb, formation energies lay 0.12 eV per atom below measured enthalpies on average without the coupling, and 0.03 below with it.", "The hull is built from a list of measured and predicted phases of these elements, in the same method. Most of those were relaxed by a learned potential and then loosely by DFT, which in a few left the potential's cell as it was.", "Without spin–orbit coupling, which lowers free atoms of Tl, Pb, Bi and Po, the cohesive energy is too high.", "A label such as Pb1 counts that element's sites, in the structure's order.", "The formation energy is relative to bcc Ra, fcc Pb and orthorhombic S₈.", "Our list of phases has no other structure of this formula, so none was compared.", "Nearly all the compounds of Ra from which the hull is built are copies of like elements' compounds, so a missing competing phase is likelier than usual.", "Radium has no stable isotope, so this crystal is radioactive.", "Without spin–orbit coupling, the gap in r²SCAN+rVV10 of a compound of Pb, Bi or Po can be far wider than the real one, as it is in PbTe and Bi₂Te₃.", "With spin–orbit coupling a gap in r²SCAN+rVV10 is usually too narrow, so it needn't be nearer the real one than the gap without."], "values": {"formation_energy_eV_per_atom": -0.971, "energy_above_hull_meV_per_atom": 23, "cohesive_energy_eV_per_atom": 3.92, "band_gap_eV": 1.31, "gap_is_direct": false, "least_direct_gap_eV": 1.39, "density_g_per_cm3": 7.19, "volume_Å3_per_atom": 28.08, "magnetic_order": "none", "formation_energy_with_spin_orbit_eV_per_atom": -0.874, "band_gap_with_spin_orbit_eV": 0.73, "least_direct_gap_with_spin_orbit_eV": 0.78, "dimensions_of_bonding": 3, "is_polar": false, "nearest_neighbours_Å": {"Pb–S": 2.92, "Ra–S": 3.05}, "neighbours": {"Ra": "6 S (2 at 3.05 and 4 at 3.20 Å) [RaS₆ octahedron, angles 84 to 96°]", "Pb1": "6 S (2 at 2.92, 2 at 3.04 and 2 at 3.05 Å) [PbS₆ octahedron]", "Pb2": "6 S (2 at 2.93, 2 at 3.05 and 2 at 3.09 Å) [PbS₆ octahedron]", "S1": "2 Ra at 3.05 Å and 4 Pb at 3.09 Å", "S2": "4 Pb (2 at 2.92 and 2 at 3.05 Å) and 2 Ra at 3.20 Å", "S3": "6 Pb (2 at 2.93, 2 at 3.04 and 2 at 3.05 Å)"}, "lowest_mixture_of_other_formulas": [{"formula": "PbS", "space_group": "Fm-3m", "share_of_atoms": 0.8, "formation_energy_eV_per_atom": -0.671, "structure_is_from": "the Materials Project"}, {"formula": "RaS", "space_group": "Fm-3m", "share_of_atoms": 0.2, "formation_energy_eV_per_atom": -2.289, "structure_is_by_analogy": true}], "energy_above_that_mixture_meV_per_atom": 23}, "structure": {"cell": {"a": 4.271, "b": 6.098, "c": 21.562}, "sites": [["Ra", "2a", 0, 0, 0], ["Pb", "4i", 0, 0, 0.2032], ["Pb", "4i", 0, 0, 0.3966], ["S", "2d", 0.5, 0, 0.5], ["S", "4j", 0.5, 0, 0.1106], ["S", "4j", 0.5, 0, 0.3033]], "relaxed_in": "r²SCAN+rVV10", "before_relaxation": {"source": "a guess, made by putting other elements into another crystal's structure, with its cell estimated from like compounds, by learned potentials and a fit to DFT's volumes", "space_group": "Immm", "cell": {"a": 4.31, "b": 6.118, "c": 21.631}, "sites": [["Ra", "2a", 0, 0, 0], ["Pb", "4i", 0, 0, 0.2043], ["Pb", "4i", 0, 0, 0.3962], ["S", "2d", 0.5, 0, 0.5], ["S", "4j", 0.5, 0, 0.1128], ["S", "4j", 0.5, 0, 0.304]]}}, "notes_on_the_results": {"notes": ["Through its 6 S, Ra shares edges with 2 Ra and 10 Pb, and corners with 2 Ra (Ra–S–Ra 180°) and 4 Pb. Through its 6 S, Pb1 shares edges with 1 Ra and 11 Pb, and corners with 2 Ra and 4 Pb (Pb–S–Pb 175 to 178°). Through its 6 S, Pb2 shares edges with 4 Ra and 8 Pb, and corners with 6 Pb (Pb–S–Pb 174 to 180°).", "The relaxed crystal is itself among the listed phases, one built by analogy with a form of BaPb₄S₅.", "No moments survive from a start with parallel spins.", "The band gap is indirect, from the zone-boundary point k = (0.5, 0.5, 0.5) to a point near k = (0, 0.44, 1). The least direct gap lies at a point near k = (0, 0.49, 0). Here k is in the reciprocal axes of the conventional cell."]}, "run_times": {"relaxation_and_ground_state": ["The learned potential PET-MAD, first guess at the structure, which DFT may not use (10 atoms): 15 s on 4 vCPUs (Intel Xeon).", "r²SCAN+rVV10 single point, 2 runs (10 atoms): 43 s (25 k-points) and 94 s (36 k-points, spin-polarised) on 4 vCPUs (Intel Xeon).", "r²SCAN+rVV10 relaxation (10 atoms, 36 k-points, 7 steps): 4.1 min on 4 vCPUs (Intel Xeon).", "r²SCAN+rVV10 relaxation (10 atoms, 200 k-points, 4 steps): 47 s on 16 vCPUs (Intel Xeon).", "r²SCAN+rVV10 single point with band energies (10 atoms, 36 k-points, bands at 62 k-points): 11 s on 16 vCPUs (Intel Xeon).", "r²SCAN+rVV10 single point with band energies, 3 runs (10 atoms, 36 k-points): from 40 s (bands at 30 k-points) to 46 s (bands at 17 k-points) on 4 vCPUs (Intel Xeon), summing to 2.1 min.", "r²SCAN+rVV10+SOC single point with band energies, 2 runs (10 atoms, 25 k-points): 59 s (bands at 13 k-points) and 5.1 min (with a search for the band edges over many further k-points) on 16 vCPUs (Intel Xeon).", "Together these used 2.5 vCPU-hours."]}}